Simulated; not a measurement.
{"title": "The resistivity that dilute Sb adds to NiSi", "method": "Plane-wave PAW DFT in our DFT code, at 570 eV with a Fermi–Dirac smearing of 0.1 eV. In a small cell of 64 sites, r²SCAN relaxed each defect from one or more shaken starts with no symmetry, and the lowest end was searched for lower electronic and magnetic states in each functional but LAK, which is run without spin, and only where r²SCAN finds no moment. A moment that gains under 0.01 eV is dropped. That form, and up to two within 0.2 eV of it, were then relaxed with their symmetry held in a large cell of 192 sites at the crystal's own lattice, which chose between them. The resistivity is that of a lone defect in the infinite metal, to all orders in the large cell's self-consistent potential (on 3×3×3 k-points), and is averaged over its equivalent sites and orientations. One at.% is one defect for each 100 of the crystal's atoms. PBEsol, RPBE and LAK take the same structure, scaled to their own volume of the crystal. It's the cold, dilute limit, with no phonons, clusters or Kondo effect, and with no spin–orbit coupling unless that is named.", "our tests": "In our r²SCAN tests on about ten symmetric defects in six good metals, a denser mesh or a smearing of 0.04 eV changed the resistivity by at most 2%, and a cell of half the size by at most 4% (or 5% for one very weak scatterer). On 28 impurities' places, about twice as many fresh starts of the same kinds found nothing lower by more than about 0.01 eV, but other kinds of start often did. The functionals' spread is no bound on the error. Where H, B, C, N, O, F, P, S, Cl or Ar stands for a host atom, it was also searched from farther off that site. That found a lower form or pair at about one site in five, as their records say. Other guests had that search only in a few roomy hosts. About 600 of the searched sites also had a wider search in VASP, which led to a still lower form or pair at about 4% of them, so some of the rest probably have one too.", "lab check": "This method passed its lab check on elemental metals. The main method differed from the measured residual resistivities of 67 solutes and vacancies, in 12 elemental metals, by 30% on average, where our limit for passing is 35%. The 6 vacancies were off by a factor of 1.6 on average (5 too high), and the 12 solutes in cobalt by a factor of 1.6 on average (11 too low). The worst was a magnetic solute, too low by a factor of 4.9 in r²SCAN, but within a quarter in three other functionals. The main method differed from 6 less certain values, among them Ru's only two, by a factor of 2.3 on average. We found no measurement for Rh, Ir or a compound.", "host": {"formula": "NiSi", "structure": "MnP type", "space group": "Pnma (62)", "a, b and c in r²SCAN, Å": [5.112, 3.343, 5.573]}, "defects": [{"defect": "Sb on the Ni site", "the added resistivity in the dilute limit, in µΩ·cm per at.%, as a mean over directions": {"r²SCAN": 23.1, "PBEsol": 22.6, "RPBE": 23.2, "LAK": 23.7}, "the methods' range, as % of their mean": 5, "that resistivity along each axis, in r²SCAN": {"a": 15.9, "b": 25.4, "c": 28.1}, "that resistivity from the small cell, in r²SCAN": {"relaxed": 25.8, "with the host's atoms left on their sites": 30.8}, "the relaxed defect, in r²SCAN": {"nearest atoms' distances from it, Å (and those of their sites in the perfect crystal)": ["2 Si at 2.56 (2.26)", "1 Si at 2.57 (2.28)", "1 Ni at 2.62 (2.67)", "1 Ni at 2.63 (2.59)", "2 Si at 2.67 (2.43)", "1 Si at 2.76 (2.32)", "2 Ni at 2.77 (2.74)"], "largest move of a host atom, Å": 0.44, "distance from the site's middle, Å": 0.07, "swelling of the crystal at a fixed number of sites, Å³, from the stress": 18.6, "Bader charge, e": 0.02, "host atoms' median Bader charges, e": {"Ni": -0.52, "Si": 0.52}}, "search": {"starts": 1}, "doubts": ["Some of these results are doubtful; see the notes after them."], "notes_on_the_results": {"doubts": ["In r²SCAN it lies 0.5 eV above two separate defects, Sb on the Si site and Si on the Ni site, so it's probably only metastable against parting into those."]}}, {"defect": "Sb on the Si site", "the added resistivity in the dilute limit, in µΩ·cm per at.%, as a mean over directions": {"r²SCAN": 2.4, "PBEsol": 2.36, "RPBE": 2.38, "LAK": 2.43}, "the methods' range, as % of their mean": 3, "that resistivity along each axis, in r²SCAN": {"a": 2.46, "b": 2.33, "c": 2.41}, "that resistivity from the small cell, in r²SCAN": {"relaxed": 2.41, "with the host's atoms left on their sites": 0.946}, "the relaxed defect, in r²SCAN": {"nearest atoms' distances from it, Å (and those of their sites in the perfect crystal)": ["1 Ni at 2.41 (2.27)", "2 Ni at 2.43 (2.29)", "2 Ni at 2.48 (2.35)", "1 Ni at 2.50 (2.43)", "2 Si at 2.79 (2.69)"], "largest move of a host atom, Å": 0.14, "distance from the site's middle, Å": 0.07, "swelling of the crystal at a fixed number of sites, Å³, from the stress": 10.6, "Bader charge, e": 0.37, "host atoms' median Bader charges, e": {"Ni": -0.52, "Si": 0.52}}, "search": {"starts": 1}}], "where it sits": {"about": "Each place's energy over the lowest one's, in eV, with any host atom that it replaces returned to the crystal. Vibrations are left out, and this doesn't say how much dissolves. The energies depend on the host's chemical potentials, and are given at the two outer bounds, where one of its own point defects costs nothing. A compound that forms a second phase first can stop an eV or more short of either. A functional is left out if those defects lack it, or if in it they would form by themselves. A place that is lowest at both bounds is lowest at any composition, and otherwise these don't settle it.", "at the bound that is rich in Ni": {"on the Ni site": {"r²SCAN": 4.76, "PBEsol": 4.67, "RPBE": 4.21}, "on the Si site": {"r²SCAN": 0.0, "PBEsol": 0.0, "RPBE": 0.0}}, "at the bound that is rich in Si": {"on the Ni site": {"r²SCAN": 0.55, "PBEsol": 0.54, "RPBE": 0.46}, "on the Si site": {"r²SCAN": 0.0, "PBEsol": 0.0, "RPBE": 0.0}}, "halfway between those": {"on the Ni site": {"r²SCAN": 2.65, "PBEsol": 2.61, "RPBE": 2.33}, "on the Si site": {"r²SCAN": 0.0, "PBEsol": 0.0, "RPBE": 0.0}}}, "series": ["The resistivity of Sb in place of an atom in conductors for wiring", "The resistivity of foreign atoms on the Ni site of NiSi", "The resistivity of foreign atoms on the Si site of NiSi"], "structures, in r²SCAN": {"crystal": {"primitive vectors, Å": [[0.0, -3.3428, 0.0], [-5.1118, 0.0, 0.0], [0.0, 0.0, -5.5733]], "atoms, Å": ["Ni -5.0729 -2.5071 -1.7332", "Ni -2.5949 -0.8357 -4.5198", "Ni -0.039 -0.8357 -3.8401", "Ni -2.517 -2.5071 -1.0535", "Si -4.1978 -2.5071 -5.1098", "Si -3.47 -0.8357 -2.3232", "Si -0.914 -0.8357 -0.4635", "Si -1.6419 -2.5071 -3.2501"], "supercell, in primitive vectors": [[-3, 2, 0], [-3, -2, 0], [3, 0, 2]]}, "Sb on the Ni site": {"place in the crystal, Å": [-5.073, -2.507, -1.733], "nearest atoms, from there": ["Sb -0.039 0 0.06", "Si -1.898 0 -1.714", "Ni 2.507 0 0.669", "Si -1.005 1.927 1.436", "Si -1.005 -1.927 1.436", "Si 1.745 -1.85 -0.679", "Si 1.745 1.85 -0.679", "Ni -2.606 0 0.652", "Ni -0.063 1.694 -2.128", "Ni -0.063 -1.694 -2.128", "Si 1.07 0 2.589", "Ni 0.023 -3.398 -0.006", "Ni 0.023 3.398 -0.006", "Si 0.87 0 -3.413", "Si 3.422 0 -1.512", "Ni -0.081 -1.718 3.52", "Ni -0.081 1.718 3.52", "Si -3.52 1.692 -0.586", "Si -3.52 -1.692 -0.586", "Si -1.67 3.366 -1.505", "Si -1.67 -3.366 -1.505", "Ni 2.482 -1.672 -2.814", "Ni 2.482 1.672 -2.814", "Ni 2.506 1.734 2.794", "Ni 2.506 -1.734 2.794", "Si 0.902 3.38 2.209", "Si 0.902 -3.38 2.209"]}, "Sb on the Si site": {"place in the crystal, Å": [-4.198, -2.507, -5.11], "nearest atoms, from there": ["Sb 0.038 0 0.056", "Ni 1.77 0 -1.626", "Ni -0.915 0 -2.255", "Ni -1.009 1.791 1.33", "Ni -1.009 -1.791 1.33", "Ni 1.675 -1.779 0.625", "Ni 1.675 1.779 0.625", "Si -1.903 -1.719 -0.968", "Si -1.903 1.719 -0.968", "Si 2.574 0 1.862", "Si -2.576 0 1.881", "Si 0.723 -1.701 2.81", "Si 0.723 1.701 2.81", "Si 0.736 1.674 -2.826", "Si 0.736 -1.674 -2.826", "Si -0.003 -3.369 -0.015", "Si -0.003 3.369 -0.015", "Ni -0.881 0 3.378", "Ni -3.444 0 -1.52", "Si 3.314 1.684 -0.936", "Si 3.314 -1.684 -0.936", "Ni -3.523 1.674 0.601", "Ni -3.523 -1.674 0.601", "Ni 1.686 3.338 -1.524", "Ni 1.686 -3.338 -1.524", "Ni -0.874 3.341 -2.205", "Ni -0.874 -3.341 -2.205"]}}, "run_times": ["r²SCAN relaxation of the perfect crystal in our DFT code (8 atoms): 19 s on 8 vCPUs (AMD EPYC).", "r²SCAN relaxations from several starts, without symmetry, in our DFT code, 2 runs (64 atoms): 538 to 751 s each on 16 vCPUs (Intel Xeon, Intel Xeon 6975P-C).", "r²SCAN search for lower electronic states in our DFT code, 2 runs (64 atoms): 484 to 871 s each on 16 vCPUs (AMD EPYC 9755, Intel Xeon).", "PBEsol stresses of the perfect crystal, for its volume, in our DFT code (8 atoms): 35 s on 8 vCPUs (AMD EPYC).", "PBEsol search for lower electronic states in our DFT code, 2 runs (64 atoms): 201 to 343 s each on 16 vCPUs (Intel Xeon 6975P-C, Intel Xeon Platinum 8488C).", "RPBE stresses of the perfect crystal, for its volume, in our DFT code (8 atoms): 35 s on 8 vCPUs (AMD EPYC).", "RPBE search for lower electronic states in our DFT code, 2 runs (64 atoms): 268 to 523 s each on 16 vCPUs (Intel Xeon 6975P-C, Intel Xeon Platinum 8375C).", "r²SCAN relaxation in our DFT code, 2 runs (192 atoms): 545 to 596 s each on 16 vCPUs (Intel Xeon).", "r²SCAN residual resistivity in our DFT code, 6 runs (64 to 192 atoms): 310 to 943 s each on 16 vCPUs (Intel Xeon, Intel Xeon Platinum 8488C).", "PBEsol residual resistivity in our DFT code, 2 runs (192 atoms): 314 to 408 s each on 16 vCPUs (AMD EPYC, Intel Xeon 6975P-C).", "RPBE residual resistivity in our DFT code, 2 runs (192 atoms): 513 to 702 s each on 16 vCPUs (AMD EPYC 9755, Intel Xeon).", "LAK stresses of the perfect crystal, for its volume, in our DFT code (8 atoms): 39 s on 8 vCPUs (AMD EPYC).", "LAK residual resistivity in our DFT code, 2 runs (192 atoms): 569 to 683 s each on 16 vCPUs (Intel Xeon, Intel Xeon 6975P-C).", "r²SCAN single point on the perfect supercell in our DFT code, 2 runs (64 to 192 atoms): 13 to 29 s each on 16 vCPUs (AMD EPYC).", "PBEsol single point on the perfect supercell in our DFT code (192 atoms): 24 s on 16 vCPUs (AMD EPYC).", "RPBE single point on the perfect supercell in our DFT code (192 atoms): 25 s on 16 vCPUs (AMD EPYC).", "r²SCAN stresses of the perfect crystal, for its volume, in our DFT code (8 atoms): 59 s on 8 vCPUs (AMD EPYC)."]}